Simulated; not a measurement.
{"formula": "Mg5CdS6", "space_group": "C2/m", "property": "Seebeck coefficient against doping and temperature", "of": {"carriers": "holes"}, "method": {"name": "Boltzmann equation at a constant relaxation time, on r²SCAN's bands with spin–orbit coupling", "program": "The DFT code and BoltzTraP2 26.3.1"}, "notes": ["BoltzTraP2 interpolated the bands from 463 k-points that symmetry leaves distinct, and misses further points near the edges by about 1 meV.", "Each mass is that of one parabolic band with as many holes and the same conductivity or Seebeck coefficient.", "The values without an axis are for grains of all orientations side by side. In so low a symmetry the axes are the conductivity's principal ones, which are found anew at each doping and temperature.", "While one sign of carrier conducts, the coefficient depends on how the relaxation time changes with energy, and not on its length. The second set of values has scattering in proportion to the density of states, which in doped crystals missed measurements by more, nearly always falling short, and sometimes had the wrong sign.", "Doping only moves the Fermi level in the static crystal's bands, which is crude at 10²¹ per cm³. Phonon drag and polarons are left out, and whether the crystal can be so doped or so heated isn't calculated.", "The remaining notes are on the crystal's structure and ground state.", "The gap in r²SCAN is typically 20 to 30% too narrow, by our tests."], "caution": "Some of these results are doubtful; see the notes after them.", "structure": {"cell": {"a": 6.436, "b": 11.143, "c": 6.434, "beta": 109.52}, "sites": [["Mg", "2a", 0, 0, 0], ["Mg", "4g", 0, 0.3349, 0], ["Mg", "4h", 0, 0.1674, 0.5], ["Cd", "2d", 0, 0.5, 0.5], ["S", "4i", 0.244, 0, 0.7561], ["S", "8j", 0.2448, 0.1704, 0.2466]], "relaxed_in": "r²SCAN", "starting_structure": "a calculated one from the Alexandria database"}, "values": {"net_doping_per_cm3": [1e+18, 1e+19, 1e+20, 1e+21], "seebeck_coefficient_microvolt_per_K": {"300 K": [482, 288, 128, 97], "600 K": [640, 444, 266, 148], "900 K": [742, 544, 352, 188]}, "seebeck_coefficient_with_scattering_by_density_of_states_microvolt_per_K": {"300 K": [420, 228, 69, -43], "600 K": [526, 329, 143, 6], "900 K": [606, 409, 216, 56]}, "seebeck_coefficient_by_axis_microvolt_per_K": {"best conducting": {"300 K": [484, 290, 126, 69], "600 K": [618, 422, 240, 116], "900 K": [710, 512, 320, 159]}, "second": {"300 K": [470, 276, 121, 120], "600 K": [650, 455, 283, 170], "900 K": [764, 566, 375, 222]}, "third": {"300 K": [494, 301, 157, 142], "600 K": [718, 523, 344, 193], "900 K": [802, 604, 409, 209]}}, "conductivity_over_relaxation_time_1e18_per_ohm_m_s": {"300 K": [0.041, 0.41, 3.9, 27], "600 K": [0.033, 0.32, 3.1, 23], "900 K": [0.024, 0.24, 2.3, 19]}, "conductivity_over_relaxation_time_by_axis_1e18_per_ohm_m_s": {"best conducting": {"300 K": [0.084, 0.84, 8.1, 45], "600 K": [0.063, 0.62, 5.7, 36], "900 K": [0.041, 0.4, 3.9, 29]}, "second": {"300 K": [0.028, 0.27, 2.3, 19], "600 K": [0.021, 0.21, 2.0, 17], "900 K": [0.017, 0.17, 1.7, 15]}, "third": {"300 K": [0.012, 0.12, 1.2, 18], "600 K": [0.014, 0.14, 1.5, 16], "900 K": [0.015, 0.15, 1.5, 15]}}, "fermi_level_below_the_valence_band_top_eV": {"300 K": [-0.08, -0.02, 0.08, 0.22], "600 K": [-0.23, -0.11, 0.02, 0.18], "900 K": [-0.43, -0.25, -0.07, 0.13]}, "conductivity_mass_in_electron_masses": {"300 K": [0.68, 0.69, 0.73, 1.0], "600 K": [0.86, 0.87, 0.92, 1.2], "900 K": [1.2, 1.2, 1.2, 1.4]}, "seebeck_mass_in_electron_masses": {"300 K": [0.92, 0.93, 1.1, 3.5], "600 K": [1.6, 1.6, 1.8, 3.0], "900 K": [2.3, 2.3, 2.4, 2.9]}, "highest_power_factor_over_relaxation_time_1e10_W_per_m_K2_s": {"300 K": 25, "600 K": 50, "900 K": 69}, "doping_at_that_power_factor_per_cm3": {"300 K": 1e+21, "600 K": 1e+21, "900 K": 1e+21}, "seebeck_coefficient_at_that_power_factor_microvolt_per_K": {"300 K": 97, "600 K": 148, "900 K": 188}, "with_a_coefficient_of_at_least_100_microvolt_per_K": {"highest_power_factor_over_relaxation_time_1e10_W_per_m_K2_s": {"300 K": 24}, "doping_at_that_power_factor_per_cm3": {"300 K": 9e+20}, "seebeck_coefficient_at_that_power_factor_microvolt_per_K": {"300 K": 100}}, "gap_of_these_bands_eV": 2.65}, "ground_state": {"method": "r²SCAN", "program": "dft", "energy_above_hull_meV_per_atom": 26, "magnetic_order": "none"}, "notes_on_the_results": {"notes": ["The bands have a gap of 2.65 eV, against a gap of 2.65 eV without spin–orbit coupling.", "Within 0.3 eV of their top, the valence bands have maxima at the zone-boundary point k = (0, 1, 0) (one valley), at a point near k = (0.1, 0.29, −0.32) (4 valleys, 0.20 eV lower), at a point near k = (0.22, 0, 0.22) (2 valleys, 0.20 eV lower), at a point near k = (0.32, 0.35, −0.12) (4 valleys, 0.20 eV lower) and further off at other points. Here k is in the reciprocal axes of the conventional cell. Valleys with a barrier of under 15 meV between them count as one.", "The highest power factor is sought among the dopings of 10¹⁷ to 10²¹ per cm³ that give the coefficient the carriers' own sign, and leave the Fermi level within 0.5 eV of the gap. At 300, 600 and 900 K it is still rising at one of those limits. At 300 K its coefficient is under 100 μV/K in size, so the carriers' own conduction of heat would leave a poor thermoelectric."], "on_the_method": {"known_error": "In our only tests with gaps over 1 eV in r²SCAN, on three oxides and TiCoSb, whose gaps reach 2.2 eV, it fell short of all 14 measured coefficients, typically by a third."}}, "run_times": {"this_property": ["r²SCAN+SOC single point with band energies, 3 runs (12 atoms, 36 k-points): from 16 s (bands at 63 k-points) to 44 s (bands at 262 k-points) on 16 vCPUs (AMD EPYC), summing to 97 s.", "BoltzTraP2, band interpolation and Boltzmann transport (12 atoms, 7 bands, 463 irreducible k-points): 7 s on 4 vCPUs (AMD EPYC).", "BoltzTraP2, band interpolation and search for valleys (12 atoms, 7 bands, 463 irreducible k-points): 4 s on 4 vCPUs (AMD EPYC).", "Together these used 27 vCPU-minutes."]}}